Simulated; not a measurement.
{"formula": "NiAl", "space_group": "Pm-3m", "property": "dilute substitutional solute", "of": {"solute": "Ti"}, "method": {"name": "r²SCAN supercell, relaxed in a fixed cell and corrected for its strain", "program": "dft", "known_error": "In pure non-magnetic metals, plain r²SCAN missed 22 measured heats of solution by 0.13 eV on average and up to 0.5, 32 changes of volume by 0.6 Å³ and up to 3.8, with transition metals' the worst, and 18 bindings with a vacancy by 0.07 eV and up to 0.2, and all three heats at saturation were 0.3 to 0.7 eV too high; no compound was checked."}, "notes": ["One atom of Ti took the place of one of Al or Ni in a supercell of 64 atoms that repeats every 9.9 Å, and the atoms were relaxed in the fixed cell. Each of two unlike sites was calculated.", "No site between the atoms was calculated. Each relaxation kept its starting symmetry, so a lower form with less would have been missed. Zero-point motion and the entropy of vibrations are left out."], "caution": "The crystal's structure or ground state is in some doubt; see the notes after the results.", "values": {"replaces": "Al", "heat_of_solution_from_its_element_eV": -0.79, "chemical_potential_of_the_replaced_atom_for_that_heat_from_its_element_eV": -1.14, "heat_of_solution_at_saturation_eV": 0.19, "change_of_volume_Å3_per_solute_atom": 3.5, "strongest_binding_with_a_neighbouring_vacancy_that_is_not_rare_at_that_chemical_potential_eV": -0.14, "that_vacancy_is_of": "Ni"}, "structure": {"cell": {"a": 2.863}, "sites": [["Ni", "1a", 0, 0, 0], ["Al", "1b", 0.5, 0.5, 0.5]], "relaxed_in": "r²SCAN", "starting_structure": "a measured one from the Crystallography Open Database"}, "ground_state": {"method": "r²SCAN", "program": "dft", "energy_above_hull_meV_per_atom": 0, "magnetic_order": "none"}, "notes_on_the_results": {"notes": ["Its heat of solution on Al is −0.79 eV, counted from ω-Ti (space group P6/mmm, lower in r²SCAN than its usual form), so dissolving it gives off heat. That is for the growth of the host that favours the solute most, with a chemical potential, counted from the element at 0 K, of −1.14 eV for Al, in equilibrium with solid Ni₅Al₃ from the Materials Project. It would be 1.09 eV on Ni, in the growth that favours each. So those differences aren't site preferences. In a growth in which the host is poorest in Al, the Ti prefers the site of Al to that of Ni by 2.50 eV. In a growth in which the host is poorest in Ni, the Ti prefers the site of Al to that of Ni by 1.26 eV. At saturation the heat on Al is 0.19 eV, with chemical potentials, counted from the elements at 0 K, of −0.85 eV for Ti and −1.02 eV for Al, in equilibrium with solid Ni₂TiAl from the Materials Project. The higher that is, the less dissolves.", "Relaxing moves the nearest atoms: 8 Ni by under 0.01 Å on average; 6 Al by 0.02 Å outwards on average. By the cell's stress and the host's bulk modulus, each atom of Ti would swell the crystal by 3.5 Å³, or 30% of a mean atom's volume. The Ti has next to no moment.", "Its binding energy with a vacancy of Ni at 2.48 Å is −0.14 eV, so they repel. There the Ti, which is on Al, moves 0.06 Å towards the empty site. With other neighbours it is −0.05 eV for Al at 2.86 Å. Each is counted from the solute and the vacancy in cells of their own, with every cell corrected for its strain. A lone vacancy takes 0.83 eV on Ni and 1.60 eV on Al, in the growth for which the heat of solution is given. A kind that takes over 0.3 eV more than the cheapest is rare, and its binding doesn't count.", "The remaining notes are on the crystal's structure and ground state.", "Learned potentials relaxed some other structures of this formula and put them higher, and DFT didn't calculate them, so one may still be lower."]}, "run_times": {"this_property": ["Choice of a supercell: 3 s on 16 vCPUs (Intel Xeon).", "r²SCAN single point, 3 runs (2 atoms, 6,912 k-points): 9 to 10 s each on 4 vCPUs (Intel Xeon), summing to 28 s.", "r²SCAN single point, 14 runs: from 16 s (64 atoms, 3×3×3 k-mesh, spin-polarised) to 4.5 min (63 atoms, 6×6×6 k-mesh) on 16 vCPUs (Intel Xeon), summing to 21 min.", "r²SCAN relaxation in a fixed cell, 13 runs (3×3×3 k-mesh): from 13 s (63 atoms, 4 steps) to 91 s (63 atoms, 5 steps) on 16 vCPUs (Intel Xeon), summing to 9.6 min.", "Together these used 8.3 vCPU-hours.", "Its runs, timed or not, include those on the perfect crystal, but not any shared ones behind its elements' energies and its competing phases."]}}